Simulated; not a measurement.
{"formula": "CaMgZn", "space_group": "P2_1/c", "property": "plasma frequency and Fermi velocity", "method": {"name": "r²SCAN", "program": "The DFT code and BoltzTraP2 26.3.1", "known_error": "In our tests on 28 metals, its plasma frequencies missed the measured ones by 13% in the median and were mostly too high, most of all in the magnets Fe and FeSn, at 1.7 and 2.6 times the measured."}, "notes": ["BoltzTraP2 interpolated the bands from 3979 irreducible k-points. The sums over the Fermi surface are at 300 K, without spin–orbit coupling. The plasma frequency is Drude's, unscreened. All electrons are taken to have one mean free path λ, which isn't calculated. Correlations that make electrons heavier are left out."], "structure": {"cell": {"a": 6.663, "b": 5.873, "c": 8.173, "beta": 111.32}, "sites": [["Ca", "4e", 0.1701, 0.1085, 0.3708], ["Mg", "4e", 0.4166, 0.6085, 0.3013], ["Zn", "4e", 0.1789, 0.6024, 0.5246]], "relaxed_in": "r²SCAN", "starting_structure": "a calculated one from the Alexandria database"}, "values": {"plasma_frequency_eV": 3.91, "rms_fermi_velocity_1e5_m_per_s": 5.03, "resistivity_times_mean_free_path_1e-16_ohm_m2": 17.5, "lowest_plasma_frequency_eV": 3.19, "highest_plasma_frequency_eV": 4.71, "resistivity_times_mean_free_path_along_best_axis_1e-16_ohm_m2": 12.9, "resistivity_times_mean_free_path_along_worst_axis_1e-16_ohm_m2": 24.4}, "ground_state": {"method": "r²SCAN", "program": "dft", "energy_above_hull_meV_per_atom": 25, "magnetic_order": "none"}, "notes_on_the_results": {"notes": ["The plasma frequency is 4.71 eV at 3° from a, 3.68 at 3° from the normal to the ab plane and 3.19 along b, with a root mean square of 3.91. On their own k-mesh, these sums have 0.57 states per eV and atom at the Fermi level.", "The resistivity times λ is 12.9 × 10⁻¹⁶ Ω m² at 4° from a, 19.2 at 4° from the normal to the ab plane and 24.4 along b, with a harmonic mean of 17.5.", "The remaining notes are on the crystal's structure and ground state.", "Another structure of this formula, one from Alexandria in space group Pnma, lies 8 meV per atom below the crystal."]}, "run_times": {"this_property": ["r²SCAN single point with band energies, 10 runs (12 atoms, 160 k-points): from 11 s (bands at 77 k-points) to 1.7 min (bands at 1,989 k-points) on 16 vCPUs, summing to 5.5 min.", "BoltzTraP2, band interpolation and Boltzmann transport, 4 runs (12 atoms, 8 bands): from 4 s (210 irreducible k-points) to 13 s (1,424 irreducible k-points) on 4 vCPUs (Intel Xeon), summing to 28 s.", "BoltzTraP2, band interpolation and Boltzmann transport (12 atoms, 8 bands, 3,979 irreducible k-points): 37 s on 32 vCPUs (Intel Xeon).", "Together these used 1.8 vCPU-hours."]}}